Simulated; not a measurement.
{"formula": "MnHfCl6", "space_group": "R-3", "property": "refractive index and optical absorption", "method": {"name": "r²SCAN+U+rVV10 by independent particles, moved to HSE06's gap, without excitons, local fields, phonons or spin–orbit coupling", "program": "dft", "known_error": "We have no test on magnets, and in our tests on 54 other crystals with direct gaps over 1.2 eV, it missed the refractive index measured below the gap by 3% on average."}, "notes": ["In a magnet one shift for all transitions is crude, and those within an ion's own shell, which colour many such crystals, are missing.", "The onsets share the error of HSE06's gap. We have no test on such salts of divalent manganese, and in our tests on ten ionic halides without moments, to which it gave 4 to 6 eV, HSE06 was 1.1 to 2.6 eV narrower than the measured band gap.", "The remaining notes are on the crystal's structure and ground state.", "In our tests on five chlorides and bromides, the gap in r²SCAN with a U was up to 1.5 eV too narrow.", "r²SCAN+U+rVV10 can choose the wrong magnetic order, or give one to a crystal that really has none."], "caution": "The crystal's structure or ground state is in some doubt; see the notes after the results.", "values": {"refractive_index_at_long_wavelengths": 1.94, "electronic_permittivity": 3.78, "refractive_index_at_589_nm": 2.0, "refractive_index_at_589_nm_by_polarisation": {"across c": 1.99, "along c": 2.01}, "birefringence_at_long_wavelengths": 0.013, "birefringence_at_589_nm": 0.017, "abbe_number": 26, "onset_of_direct_absorption_at_1_per_μm_eV": 4.57, "onset_above_band_gap_eV": 0.06, "onset_of_direct_absorption_at_10_per_μm_eV": 4.82, "direct_absorption_at_589_nm_per_μm": 0, "efficiency_of_an_ideal_solar_cell_0.5_μm_thick_by_direct_absorption_percent": 0.0}, "structure": {"cell": {"a": 6.195, "c": 17.097}, "sites": [["Mn", "3a", 0, 0, 0], ["Hf", "3b", 0, 0, 0.5], ["Cl", "18f", 0.0083, 0.3429, 0.2489]], "relaxed_in": "r²SCAN+U+rVV10 (U = 1.7 eV on Mn)", "starting_structure": "a calculated one from the Alexandria database"}, "ground_state": {"method": "r²SCAN+U+rVV10", "program": "dft", "energy_above_hull_meV_per_atom": 28, "magnetic_order": "antiferromagnetic"}, "notes_on_the_results": {"notes": ["Every transition is moved up by 0.85 eV, which makes the least direct gap 4.51 eV, as in HSE06. That is also its band gap.", "The transition across r²SCAN+U+rVV10's least direct gap is forbidden or nearly so: its Kane energy 2|p|²/m is under 0.01 eV. The first transition at that point whose mean Kane energy is 1 eV or more lies 0.97 eV higher.", "The polarisations' onsets lie close together: their spread, from where one reaches 1 per μm to where all do, is 0.02 eV.", "Up to 12 eV, the mean ε₂, smoothed by 0.1 eV, has peaks of 2.3 at 5.0 eV, 5.6 at 5.9 eV, 3.5 at 9.0 eV and 3.9 at 10.7 eV.", "The remaining notes are on the crystal's structure and ground state.", "The crystal lies 28 meV per atom above another structure of this formula, one built by analogy with a form of FeHfCl₆, in space group P-31c."]}, "run_times": {"this_property": ["HSE06 single point with band energies (16 atoms, 16 k-points, bands at 3 k-points, spin-polarised): 39 s on 16 vCPUs (AMD EPYC).", "r²SCAN+U+rVV10 single point with independent-particle optics (16 atoms, 108 k-points, 173 bands, k·p interpolation between the k-points, spin-polarised): 75 s on 16 vCPUs (Intel Xeon).", "r²SCAN+U+rVV10 single point with independent-particle optics (16 atoms, 108 k-points, 1 k-point for the optics, 56 empty bands, spin-polarised): 31 s on 16 vCPUs (Intel Xeon).", "Together these used 39 vCPU-minutes."]}}